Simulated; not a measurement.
{"material": "amorphous Al₅₁Hf₂₆Si₂₃ oxynitride with 30% N", "family": "amorphous high-κ oxides", "design": {"base": "Al", "second": "Si", "second_percent": 23, "third": "Hf", "third_percent": 26, "fourth": null, "fourth_percent": 0, "nitrogen": 30}, "nominal_atomic_percent": {"Al": 20.26, "Hf": 10.33, "N": 18.08, "O": 42.19, "Si": 9.14}, "method": "One cell of this glass, which learned potentials quenched from the melt and DFT then relaxed. One cell's values scatter about the glass's. Springs kept the hot anions from pairing. So fast a quench leaves more disorder than a real glass has, and the composition may really crystallise or unmix. VASP then calculated the cells in r²SCAN+rVV10 at one k-point, without spin. A cell counts as relaxed if no force is over 0.15 eV/Å. A learned potential proposes how the ions follow a strain or a field, and directions in which it slides are pinned. That can leave one cell's modulus a fifth too high. The moduli are Voigt's averages, an upper bound. Neighbours are counted within 1.32 times the cation's usual distance to its three nearest anions, and their means are over the cations. The mean bond length averages each kind of bond's median. The formation energy is from the elements' crystals and molecules, whose runs had their own cutoff and k-meshes, with no correction. The electrons' responses are plain r²SCAN's. The spectrum is of independent electrons on a finer mesh, with the empty bands raised by HSE06's shift. Tauc's line is fitted where α is 30,000 to 200,000 per cm, and no gap is given where it ends well below the cells' lowest transitions. The index is at 633 nm, from ε∞ in a finite field, with that spectrum's dispersion.", "check_against_measurements": {"summary": "Against measurements on dense films and bulk glasses of oxides and oxynitrides, this method's mean error, and its root-mean-square error in a change, were: density 1% low and 5% (45 cases); Young's modulus 18% low and 21% (29 cases); index 1% high and 3% (34 cases); dielectric constant κ 3% low and 37% (76 cases); Tauc gap 13% low and 23% (31 cases, and 1 with no value). Over amorphous materials of all sorts, they were 1% high and 2% for 50 bond lengths, and 1% high and 13% for 53 coordination numbers. No formation energy or thermal conductivity was compared.", "properties": {"density": {"bar": "met", "least_change_taken_as_resolved": "12%"}, "Young's modulus": {"bar": "missed, with an error in a change of 21% (23% among films), against a bar of 11% and 64% for predicting no change", "least_change_taken_as_resolved": "26%"}, "refractive index": {"bar": "missed, with an error in a change of 4.1% among films, against a bar of 3.5% and 19% for predicting no change", "least_change_taken_as_resolved": "7%"}, "dielectric constant κ": {"bar": "missed, with an error in a change of 37% (45% among films), against a bar of 15% and 90% for predicting no change", "least_change_taken_as_resolved": "57%"}, "Tauc gap": {"bar": "missed, with an error in a change of 23%, against a bar of 9% and 39% for predicting no change", "least_change_taken_as_resolved": "26%"}, "mean bond length": {"bar": "missed, with an error in a change of 2.7% among films, against a bar of 2% and 22% for predicting no change", "least_change_taken_as_resolved": "4%"}, "mean coordination number": {"bar": "missed, with an error in a change of 13% (15% among films), against a bar of 10% and 69% for predicting no change", "least_change_taken_as_resolved": "17%"}}}, "atoms_in_the_cell": {"Al": 20, "Hf": 10, "N": 18, "O": 41, "Si": 9}, "density_g_per_cm3": 4.96, "youngs_modulus_gpa": 158.795, "mean_coordination": 4.615, "mean_bond_length_angstrom": 1.894, "formation_energy_ev_per_atom": -2.637, "static_dielectric_constant": 10.446, "refractive_index": 1.914, "tauc_gap_ev": 4.225, "bulk_modulus_gpa": 132.171, "shear_modulus_gpa": 61.086, "electronic_dielectric_constant": 3.554, "hse06_gap_between_levels_at_gamma_ev": 3.998, "failures": [], "structure_from_the_learned_potential": {"cubic_cell_side_angstrom": 10.522, "positions_angstrom": {"Al": [[9.773, 8.64, 8.381], [6.083, 2.135, 10.475], [2.804, 2.851, 3.694], [2.382, 4.289, 5.974], [5.361, 3.751, 5.554], [5.218, 6.341, 10.487], [9.344, 5.846, 7.229], [2.088, 2.071, 8.11], [0.886, 7.251, 2.521], [3.523, 6.91, 2.26], [1.308, 2.906, 0.5], [7.881, 7.812, 10.107], [0.043, 10.267, 2.471], [0.005, 5.988, 10.219], [0.65, 1.564, 5.087], [5.625, 6.115, 7.954], [8.883, 1.24, 1.244], [7.988, 2.036, 3.95], [8.843, 0.752, 6.137], [10.425, 8.276, 5.355]], "Hf": [[5.536, 9.406, 1.361], [8.275, 6.993, 2.592], [5.208, 0.911, 4.738], [9.575, 4.102, 1.901], [4.886, 9.306, 7.326], [6.514, 4.26, 2.374], [2.781, 9.874, 3.709], [6.439, 6.828, 5.249], [2.768, 7.814, 9.8], [2.026, 9.829, 6.872]], "N": [[7.975, 2.711, 2.197], [1.342, 3.273, 4.775], [1.397, 1.643, 9.735], [6.897, 5.815, 3.577], [3.624, 1.239, 3.541], [6.052, 0.28, 8.2], [6.791, 6.305, 9.473], [4.021, 10.033, 5.614], [7.96, 5.254, 1.132], [7.372, 0.532, 5.07], [7.292, 8.241, 1.239], [4.604, 5.527, 1.556], [1.793, 8.53, 5.266], [9.434, 2.275, 5.134], [4.124, 5.942, 9.027], [8.794, 0.092, 2.79], [3.148, 8.637, 7.985], [2.504, 3.784, 7.706]], "O": [[8.102, 9.192, 8.889], [2.168, 6.948, 1.112], [7.217, 3.484, 9.883], [2.288, 6.001, 6.12], [2.848, 4.016, 10.305], [10.077, 7.538, 7.028], [5.922, 7.686, 7.169], [4.648, 8.023, 0.063], [3.974, 8.631, 2.549], [10.006, 9.939, 5.848], [9.713, 4.669, 3.775], [9.676, 7.564, 9.794], [5.408, 0.552, 0.496], [3.468, 0.884, 7.902], [8.69, 0.955, 7.825], [1.309, 1.252, 6.684], [10.293, 10.481, 0.648], [0.541, 9.797, 8.584], [2.296, 6.568, 3.538], [10.153, 6.398, 1.565], [0.308, 4.344, 0.297], [10.477, 2.262, 1.597], [3.79, 3.924, 4.783], [6.054, 10.251, 3.161], [2.563, 3.442, 2.024], [4.378, 7.197, 4.893], [7.547, 8.372, 4.208], [7.927, 6.204, 6.355], [5.123, 3.095, 1.226], [5.015, 2.622, 9.135], [1.026, 0.553, 3.735], [9.165, 5.248, 8.99], [1.217, 8.989, 2.511], [1.519, 6.106, 9.183], [7.787, 1.009, 10.304], [6.359, 3.021, 4.249], [5.607, 5.156, 6.488], [10.28, 4.663, 6.409], [10.019, 7.514, 3.81], [2.163, 9.564, 10.521], [5.2, 2.224, 6.453]], "Si": [[7.785, 4.955, 9.941], [7.636, 0.293, 8.817], [2.772, 7.085, 5.078], [3.807, 4.059, 1.119], [10.24, 3.832, 5.049], [2.756, 4.945, 8.885], [4.957, 1.577, 7.97], [7.575, 9.958, 3.773], [0.998, 0.05, 10.045]]}}, "structure_relaxed_by_dft": {"cubic_cell_side_angstrom": 10.527, "positions_angstrom": {"Al": [[9.784, 8.639, 8.397], [6.083, 2.142, 10.483], [2.804, 2.845, 3.684], [2.386, 4.286, 5.968], [5.364, 3.744, 5.562], [5.222, 6.36, 10.488], [9.347, 5.851, 7.248], [2.112, 2.067, 8.116], [0.879, 7.256, 2.521], [3.509, 6.922, 2.245], [1.314, 2.908, 0.497], [7.888, 7.82, 10.114], [0.047, 10.271, 2.479], [0.022, 5.99, 10.23], [0.651, 1.576, 5.097], [5.645, 6.116, 7.951], [8.888, 1.238, 1.25], [7.983, 2.039, 3.956], [8.848, 0.749, 6.147], [10.427, 8.273, 5.367]], "Hf": [[5.532, 9.41, 1.362], [8.281, 6.988, 2.592], [5.213, 0.914, 4.723], [9.587, 4.093, 1.902], [4.873, 9.317, 7.317], [6.514, 4.262, 2.37], [2.782, 9.88, 3.708], [6.445, 6.844, 5.252], [2.773, 7.817, 9.79], [1.985, 9.833, 6.884]], "N": [[7.985, 2.708, 2.203], [1.336, 3.282, 4.768], [1.415, 1.637, 9.74], [6.89, 5.815, 3.579], [3.629, 1.232, 3.513], [6.065, 0.282, 8.202], [6.8, 6.319, 9.477], [4.016, 10.036, 5.591], [7.959, 5.268, 1.142], [7.38, 0.526, 5.07], [7.284, 8.237, 1.245], [4.598, 5.541, 1.549], [1.79, 8.53, 5.274], [9.435, 2.28, 5.144], [4.135, 5.947, 9.024], [8.8, 0.076, 2.782], [3.135, 8.64, 7.975], [2.525, 3.779, 7.701]], "O": [[8.123, 9.209, 8.908], [2.148, 6.957, 1.102], [7.217, 3.491, 9.903], [2.274, 5.995, 6.112], [2.844, 4.024, 10.303], [10.095, 7.535, 7.046], [5.914, 7.697, 7.183], [4.647, 8.036, 0.055], [3.98, 8.63, 2.55], [10.013, 9.932, 5.891], [9.724, 4.677, 3.775], [9.686, 7.562, 9.809], [5.422, 0.556, 0.494], [3.482, 0.867, 7.89], [8.692, 0.985, 7.834], [1.32, 1.265, 6.688], [10.303, 10.481, 0.654], [0.54, 9.804, 8.598], [2.294, 6.582, 3.535], [10.161, 6.388, 1.57], [0.301, 4.337, 0.291], [10.489, 2.256, 1.595], [3.792, 3.906, 4.786], [6.066, 10.255, 3.153], [2.558, 3.45, 2.019], [4.379, 7.208, 4.918], [7.539, 8.371, 4.215], [7.93, 6.227, 6.378], [5.116, 3.104, 1.222], [5.014, 2.624, 9.14], [1.026, 0.549, 3.76], [9.168, 5.251, 9.007], [1.218, 8.991, 2.521], [1.527, 6.102, 9.177], [7.801, 1.02, 10.312], [6.36, 3.019, 4.253], [5.622, 5.15, 6.487], [10.271, 4.66, 6.422], [10.021, 7.522, 3.816], [2.173, 9.567, 0.002], [5.218, 2.216, 6.455]], "Si": [[7.785, 4.967, 9.958], [7.644, 0.304, 8.824], [2.768, 7.094, 5.085], [3.801, 4.074, 1.111], [10.238, 3.836, 5.057], [2.768, 4.947, 8.874], [4.969, 1.575, 7.974], [7.585, 9.96, 3.77], [1.006, 0.049, 10.06]]}}, "run_times": ["melt and quench on the learned potential PET-MAD-S 1.6 (with VASP's single points, to correct its pressure), 6 runs (96 to 101 atoms): 5,581 to 11,762 s each on 4 vCPUs (AMD EPYC).", "r²SCAN+rVV10 relaxation in VASP, 6 runs (96 to 101 atoms): 353 to 1,009 s each on 16 vCPUs (AMD EPYC).", "r²SCAN response to a field in VASP, 4 runs (98 to 101 atoms): 627 to 1,714 s each on 16 vCPUs (AMD EPYC, Intel Xeon).", "r²SCAN+rVV10 force constants in VASP, 4 runs (98 to 101 atoms): 381 to 1,516 s each on 16 vCPUs (AMD EPYC, Intel Xeon).", "r²SCAN+rVV10 elastic constants in VASP, 6 runs (96 to 101 atoms): 747 to 1,277 s each on 16 vCPUs (AMD EPYC).", "HSE06 levels in VASP, 4 runs (98 to 101 atoms): 144 to 280 s each on 16 vCPUs (AMD EPYC).", "r²SCAN optical spectrum in VASP, 4 runs (98 to 101 atoms): 583 to 911 s each on 16 vCPUs (AMD EPYC)."]}